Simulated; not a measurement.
{"formula": "CuSc4N3", "space_group": "P6_3/mmc", "property": "magnetic moments under pressure", "method": {"name": "r²SCAN, from cells of slightly less and more volume with the shape and atoms relaxed, at 0 K", "program": "dft", "known_error": "In our tests of r²SCAN on three strongly magnetic metals, the net moment's fall with pressure was within 12% of the measured one in two of them, but three times too small in YFe₂, and in 29 crystals whose d ln m/d ln V was 1 or more, another meta-GGA found no magnetic order in half, and typically differed by a factor of two in the rest."}, "notes": ["The remaining notes are on the crystal's structure and ground state.", "r²SCAN can give a metal moments that are too large, or that the real one lacks, and can choose the wrong order."], "caution": "The crystal's structure or ground state is in some doubt; see the notes after the results.", "values": {"log_moment_slope_with_log_volume": 0.53, "hydrostatic_bulk_modulus_GPa": 147}, "structure": {"cell": {"a": 3.194, "c": 23.717}, "sites": [["Cu", "2c", "1/3", "2/3", 0.25], ["Sc", "4e", 0, 0, 0.1608], ["Sc", "4f", "1/3", "2/3", 0.0534], ["N", "2a", 0, 0, 0], ["N", "4f", "1/3", "2/3", 0.6112]], "relaxed_in": "r²SCAN", "starting_structure": "a calculated one from the Open Quantum Materials Database"}, "ground_state": {"method": "r²SCAN", "program": "dft", "energy_above_hull_meV_per_atom": 99, "magnetic_order": "ferromagnetic", "kind_of_order_is_decided_in_this_method": false}, "notes_on_the_results": {"notes": ["With 2% less and more volume (steps of 0.02 in ln V), and the shape and atoms relaxed, in the same magnetic order, the pressure changes by +3.07 and −2.80 GPa, which is a bulk modulus of 147 GPa. Each 1% of volume changes a by 0.30% and c by 0.41%.", "The integral of the spin density's size, which is 0.16 μB per atom, changes by −1.14% when squeezed and by +0.99% when stretched, so d ln m/d ln V is 0.53. The net moment changes by −0.017 and +0.015 μB per formula unit.", "The remaining notes are on the crystal's structure and ground state.", "The magnetic order is undecided, since the lowest states are too close to rank with confidence."]}, "run_times": {"this_property": ["r²SCAN relaxation in a fixed cell, 5 runs (16 atoms, 768 k-points, spin-polarised): from 28 s (1 step) to 77 s (4 steps) on 16 vCPUs (Intel Xeon), summing to 3.9 min."]}}